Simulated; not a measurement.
{"material": "amorphous SiO₂/largely crystalline HfO₂ with an oxide layer of 50% Ba and 50% Sc", "family": "dipole layers between amorphous silica and largely crystalline hafnia", "design": {"dopant": "Sc", "codopant": "Ba", "share": 50}, "added_cations_1e14_per_cm2": {"Ba": 3.63, "Sc": 3.63}, "method": "Learned potentials made this structure. NEP89 quenched the two films, and PET-MAD relaxed them, and then, with every mass set to 25 u, melted the middle of the stack at 5000 K, held it at 3200 K for 4.5 ps, cooled it to 1400 K in 9 ps and then to 100 K, and relaxed it. r²SCAN at 500 eV (PAW, Γ point, dipole correction) then relaxed it for up to 12 steps, towards 0.12 eV/Å. Atoms tagged 0 stayed where the potentials put them, and those tagged 2 moved as one body. The undoped stacks' and crystalline oxides' values were calculated beforehand in the DFT code, with the same PAW files. A threshold shift is the vacuum step of a blank, which is the same stack with a layer of HfO₂, less this stack's.", "check_against_measurements": "This method missed its check: for six elements, differences between mean shifts were 0.32 V off, where 0.25 was allowed and predicting no change gives 0.44. That supports a large change's direction, and not its size. The other quantities are unchecked. No measured shift was compared for Ba. Measured with Sc alone, in other stacks: −0.05 V for a whole film of its oxide, with fixed charge taken out (Adachi et al., ECS Transactions 11(4), 157, 2007).", "limits": "There is no silicon channel, gate metal or fixed charge, and the layer was put at the interface by hand. The potentials have no explicit long-range electrostatics. PET-MAD's energies favour large dipoles more than r²SCAN's do, so it probably exaggerates differences between layers. The slab's free faces can set its gap. The melt's height is fixed by an assumed volume for each oxide, which the added thickness mostly repeats.", "note": "This is one small glass. Its step scatters from glass to glass by 0.6 to 1.2 V, depending on the layer, so only the mean of many is a prediction. A state's shares are as the DFT code divides it among the atoms, and another division would give other shares.", "zero_of_the_shifts": "The blank only adds HfO₂ to HfO₂, which should shift nothing, yet its vacuum step lies 0.26 ± 0.05 V from that of the stack with no layer, for an unknown cause. So the zero of these shifts is unsure by about that much, and those from the blank were mostly more negative than the measured ones.", "threshold_shift_of_all_cells_V": {"mean": -0.88, "standard_error": 0.081, "cells": 128, "mean_from_the_stack_with_no_layer": -0.615}, "r2SCAN": {"vacuum_step_hafnia_less_silica_eV": -0.22, "slab_gap_eV": 4.035, "highest_filled_state_shares": {"O": 0.95, "Si": 0.0, "Hf": 0.05, "Ba": 0.0, "Sc": 0.0}, "lowest_empty_state_shares": {"O": 0.52, "Si": 0.09, "Hf": 0.09, "Ba": 0.03, "Sc": 0.27}, "threshold_shift_V": -1.241, "largest_force_left_eV_per_angstrom": 0.078, "dopants": {"Ba": {"effective_coordination_number": 5.19, "oxygen_bond_angstrom": 2.721, "share_of_its_oxygens_on_Si": 0.65, "share_of_its_oxygens_on_Hf": 0.45}, "Sc": {"effective_coordination_number": 4.49, "oxygen_bond_angstrom": 2.038, "share_of_its_oxygens_on_Si": 0.56, "share_of_its_oxygens_on_Hf": 0.5}}, "Si_O_Si_bridges": 39, "oxygens_on_one_Si": 18, "O_O_bonds": 0}, "structure_from_the_learned_potentials": {"cell_angstrom": [10.5, 10.5, 29.0], "elements": "O Si O O O O O O O O O O O Si Si Si O O Si Si O O O O Si Si O Si Si O Si O Si O O O O Si O Si Si O O O Si O O O O O Si O O O O O O O Si O Si O Si O O Si Si Si Si O O O Hf O O Hf Hf O O O O O O O O O O O O Hf O O O Hf O Hf O O O O O O Hf O Hf O O Hf Hf Hf O O Hf O O O Hf Hf O O O O Hf O Hf Hf O Hf O Hf O Hf O O Hf Hf O O O Hf O O O Hf O Ba Ba Ba O Sc O O Ba Sc O Sc Sc O O O O O", "tags": "011001110001000011001101111100011001001110000010100101100001111000110011111211222221112122211112112122211122112122221122112121221122211222111212111111111111111111", "positions_angstrom": [[9.02, 7.674, 6.002], [0.208, 8.92, 10.654], [3.442, 7.446, 10.717], [6.569, 7.898, 8.612], [5.704, 0.952, 7.653], [4.624, 8.941, 12.636], [6.02, 4.066, 11.952], [2.775, 1.511, 9.821], [7.184, 9.766, 6.064], [5.627, 4.313, 5.436], [6.888, 3.154, 7.32], [1.002, 3.006, 11.118], [9.786, 10.264, 5.961], [10.114, 6.482, 6.34], [3.222, 9.884, 6.282], [6.782, 3.162, 5.692], [3.683, 7.406, 16.334], [2.542, 7.167, 13.193], [4.653, 4.762, 6.701], [9.652, 3.538, 5.976], [5.724, 6.058, 10.318], [0.824, 7.427, 10.553], [3.261, 10.345, 7.834], [5.695, 2.728, 9.714], [6.126, 5.714, 11.846], [2.189, 6.83, 9.9], [1.361, 9.821, 9.913], [2.173, 7.199, 16.721], [9.175, 4.836, 8.598], [6.327, 1.685, 5.202], [5.993, 0.391, 6.129], [0.105, 9.451, 12.204], [8.089, 0.004, 15.131], [0.166, 2.249, 5.835], [3.303, 5.57, 6.277], [3.246, 4.591, 15.135], [5.41, 5.811, 7.667], [2.508, 6.942, 6.694], [7.403, 10.492, 13.679], [5.207, 2.826, 11.273], [7.785, 8.873, 9.375], [2.224, 7.022, 8.286], [3.272, 8.268, 6.201], [9.987, 6.098, 7.932], [8.67, 9.215, 6.492], [1.891, 0.118, 5.66], [9.115, 8.545, 10.361], [4.352, 3.371, 7.538], [7.24, 9.298, 15.927], [10.084, 5.055, 5.53], [0.534, 0.724, 6.364], [9.816, 4.551, 10.074], [1.067, 7.062, 5.982], [9.628, 9.891, 15.045], [5.651, 1.51, 12.033], [8.748, 9.251, 8.114], [8.274, 3.358, 5.12], [9.363, 3.619, 7.559], [5.638, 2.512, 8.126], [3.638, 3.156, 11.508], [7.374, 8.974, 17.522], [4.938, 6.349, 12.741], [0.709, 4.605, 10.978], [4.597, 10.316, 5.562], [0.81, 0.624, 7.994], [6.348, 6.304, 8.867], [2.38, 2.167, 11.267], [3.835, 7.541, 12.337], [2.168, 0.381, 8.883], [7.698, 5.417, 8.862], [1.088, 6.915, 15.54], [1.965, 5.237, 10.181], [9.045, 4.669, 19.686], [4.186, 5.815, 19.403], [7.307, 8.587, 20.261], [2.041, 0.646, 23.447], [2.148, 9.68, 19.568], [0.596, 1.718, 16.719], [3.79, 7.045, 23.879], [3.789, 9.852, 23.82], [7.288, 9.854, 23.827], [7.291, 1.795, 23.878], [3.79, 4.603, 23.825], [6.827, 5.885, 19.821], [5.555, 1.897, 19.128], [6.328, 3.862, 17.767], [9.03, 4.649, 21.871], [9.081, 5.934, 18.181], [9.039, 7.371, 22.063], [9.039, 0.649, 23.449], [5.538, 9.897, 21.866], [8.92, 1.316, 19.522], [0.377, 5.868, 20.039], [5.59, 7.451, 19.704], [3.745, 8.466, 20.208], [2.04, 5.897, 23.452], [7.458, 3.36, 20.15], [1.788, 6.138, 17.958], [9.029, 9.898, 21.865], [0.196, 3.418, 20.201], [7.288, 4.605, 23.833], [5.539, 4.649, 21.87], [5.541, 0.648, 23.451], [2.056, 3.422, 18.234], [7.378, 2.039, 18.304], [3.743, 1.99, 16.617], [3.79, 1.793, 23.877], [0.291, 3.234, 22.351], [3.659, 1.786, 18.576], [2.254, 4.902, 19.661], [2.038, 4.645, 21.869], [1.468, 8.508, 17.568], [3.792, 8.483, 22.348], [2.041, 2.118, 22.06], [5.54, 7.37, 22.066], [2.037, 9.894, 21.864], [5.622, 4.246, 19.625], [8.919, 9.84, 19.733], [0.288, 9.853, 23.817], [0.291, 7.045, 23.877], [6.167, 7.955, 17.834], [0.219, 10.431, 18.588], [0.29, 8.482, 22.347], [2.013, 1.192, 19.695], [7.29, 3.238, 22.354], [0.011, 7.157, 18.586], [7.291, 7.047, 23.88], [3.791, 3.234, 22.351], [0.197, 8.576, 20.155], [0.654, 0.363, 13.554], [0.292, 1.794, 23.876], [9.039, 5.899, 23.454], [5.542, 2.121, 22.065], [0.618, 4.117, 15.288], [9.493, 3.055, 15.71], [5.541, 5.898, 23.455], [9.04, 2.122, 22.063], [0.289, 4.603, 23.822], [1.766, 10.273, 15.048], [0.298, 1.985, 18.755], [3.724, 3.425, 20.179], [2.04, 7.368, 22.062], [8.932, 8.58, 17.94], [7.29, 8.488, 22.351], [2.125, 1.13, 12.455], [4.263, 9.865, 15.727], [9.487, 7.29, 13.435], [8.523, 3.401, 12.438], [7.271, 10.391, 18.319], [6.152, 10.145, 12.107], [0.409, 5.167, 12.462], [6.924, 9.818, 10.333], [5.664, 5.363, 15.772], [1.816, 5.55, 14.197], [8.058, 1.339, 16.119], [2.241, 3.237, 16.185], [0.498, 10.14, 16.569], [8.17, 4.141, 14.846], [3.485, 10.298, 18.222], [9.961, 1.879, 14.005], [7.583, 6.081, 12.355], [9.181, 3.252, 17.911]]}, "structure_after_r2SCAN": {"cell_angstrom": [10.5, 10.5, 29.0], "elements": "O Si O O O O O O O O O O O Si Si Si O O Si Si O O O O Si Si O Si Si O Si O Si O O O O Si O Si Si O O O Si O O O O O Si O O O O O O O Si O Si O Si O O Si Si Si Si O O O Hf O O Hf Hf O O O O O O O O O O O O Hf O O O Hf O Hf O O O O O O Hf O Hf O O Hf Hf Hf O O Hf O O O Hf Hf O O O O Hf O Hf Hf O Hf O Hf O Hf O O Hf Hf O O O Hf O O O Hf O Ba Ba Ba O Sc O O Ba Sc O Sc Sc O O O O O", "tags": "011001110001000011001101111100011001001110000010100101100001111000110011111211222221112122211112112122211122112122221122112121221122211222111212111111111111111111", "positions_angstrom": [[9.02, 7.674, 6.002], [0.216, 8.82, 10.552], [3.458, 7.282, 10.668], [6.569, 7.898, 8.612], [5.704, 0.952, 7.653], [4.501, 8.827, 12.56], [6.0, 3.994, 11.969], [2.873, 1.381, 9.886], [7.184, 9.766, 6.064], [5.627, 4.313, 5.436], [6.888, 3.154, 7.32], [1.003, 2.823, 10.939], [9.786, 10.264, 5.961], [10.114, 6.482, 6.34], [3.222, 9.884, 6.282], [6.782, 3.162, 5.692], [3.89, 6.831, 15.97], [2.536, 6.85, 13.09], [4.653, 4.762, 6.701], [9.652, 3.538, 5.976], [5.743, 6.005, 10.31], [0.818, 7.319, 10.52], [3.261, 10.345, 7.834], [5.678, 2.73, 9.713], [6.186, 5.63, 11.823], [2.18, 6.714, 9.873], [1.364, 9.735, 9.826], [2.426, 6.659, 16.496], [9.175, 4.836, 8.598], [6.327, 1.685, 5.202], [5.993, 0.391, 6.129], [0.145, 9.344, 12.084], [8.116, -0.406, 14.878], [0.166, 2.249, 5.835], [3.303, 5.57, 6.277], [3.341, 4.07, 14.844], [5.41, 5.811, 7.667], [2.508, 6.942, 6.694], [7.337, 10.225, 13.484], [5.163, 2.79, 11.27], [7.791, 8.848, 9.36], [2.224, 7.022, 8.286], [3.272, 8.268, 6.201], [9.987, 6.098, 7.932], [8.67, 9.215, 6.492], [1.891, 0.118, 5.66], [9.113, 8.44, 10.302], [4.352, 3.371, 7.538], [7.36, 8.775, 15.575], [10.084, 5.055, 5.53], [0.534, 0.724, 6.364], [9.802, 4.47, 10.046], [1.067, 7.062, 5.982], [9.662, 9.525, 14.737], [5.573, 1.434, 11.979], [8.748, 9.251, 8.114], [8.274, 3.358, 5.12], [9.363, 3.619, 7.559], [5.638, 2.512, 8.126], [3.596, 3.147, 11.511], [7.589, 8.329, 17.137], [5.038, 6.314, 12.73], [0.723, 4.429, 10.881], [4.597, 10.316, 5.562], [0.81, 0.624, 7.994], [6.348, 6.304, 8.867], [2.398, 2.077, 11.29], [3.816, 7.363, 12.293], [2.168, 0.381, 8.883], [7.698, 5.417, 8.862], [1.172, 6.433, 15.46], [1.94, 5.113, 10.066], [9.197, 4.053, 19.318], [4.444, 5.125, 19.024], [7.556, 7.868, 19.866], [2.264, -0.071, 23.063], [2.41, 9.024, 19.208], [0.664, 1.094, 16.323], [4.013, 6.328, 23.495], [4.013, 9.135, 23.436], [7.512, 9.137, 23.444], [7.515, 1.078, 23.494], [4.013, 3.886, 23.441], [7.093, 5.174, 19.478], [5.741, 1.229, 18.776], [6.519, 3.199, 17.424], [9.253, 3.932, 21.487], [9.26, 5.337, 17.808], [9.262, 6.654, 21.68], [9.262, -0.068, 23.066], [5.762, 9.18, 21.482], [9.126, 0.638, 19.159], [0.558, 5.183, 19.642], [5.846, 6.754, 19.326], [3.99, 7.761, 19.823], [2.264, 5.18, 23.068], [7.663, 2.663, 19.799], [2.099, 5.547, 17.686], [9.252, 9.181, 21.482], [0.42, 2.746, 19.848], [7.511, 3.888, 23.449], [5.762, 3.932, 21.487], [5.764, -0.069, 23.067], [2.212, 2.792, 17.858], [7.558, 1.367, 17.994], [3.867, 1.362, 16.238], [4.013, 1.076, 23.494], [0.514, 2.517, 21.968], [3.852, 1.149, 18.204], [2.448, 4.222, 19.316], [2.261, 3.928, 21.485], [1.777, 7.954, 17.355], [4.015, 7.766, 21.965], [2.264, 1.401, 21.676], [5.763, 6.653, 21.682], [2.261, 9.177, 21.48], [5.828, 3.557, 19.272], [9.147, 9.167, 19.369], [0.511, 9.136, 23.433], [0.514, 6.328, 23.494], [6.466, 7.215, 17.438], [0.427, 9.799, 18.272], [0.514, 7.765, 21.964], [2.219, 0.543, 19.302], [7.513, 2.522, 21.971], [0.244, 6.486, 18.198], [7.515, 6.33, 23.496], [4.014, 2.517, 21.967], [0.388, 7.883, 19.766], [0.705, 0.104, 13.496], [0.515, 1.077, 23.493], [9.262, 5.182, 23.071], [5.766, 1.404, 21.682], [0.738, 3.645, 15.084], [9.572, 2.659, 15.498], [5.764, 5.181, 23.072], [9.263, 1.405, 21.68], [0.512, 3.886, 23.439], [1.82, 9.666, 14.805], [0.489, 1.35, 18.394], [3.915, 2.743, 19.796], [2.263, 6.651, 21.678], [9.204, 8.0, 17.428], [7.513, 7.77, 21.968], [2.158, 1.104, 12.527], [4.375, 9.342, 15.378], [9.664, 7.064, 13.265], [8.504, 3.098, 12.27], [7.465, 9.7, 18.0], [6.027, 10.046, 11.999], [0.477, 4.905, 12.389], [6.958, 9.839, 10.286], [5.812, 4.82, 15.55], [1.898, 5.114, 14.051], [8.092, 0.879, 15.902], [2.388, 2.642, 15.824], [0.557, 9.436, 16.307], [8.261, 3.77, 14.65], [3.798, 9.669, 17.926], [9.892, 1.552, 13.772], [7.673, 5.92, 12.267], [9.356, 2.668, 17.641]]}, "run_times": ["melt and quench of 2 cells with the learned potential PET-MAD, 64 runs (162 atoms): 1,989 to 7,762 s each on 4 vCPUs (AMD EPYC, Intel Xeon).", "r²SCAN relaxation, 128 runs (162 atoms): 109 to 644 s each on 16 vCPUs (AMD EPYC, Intel Xeon).", "HSE06 single point, 4 runs (162 atoms): 524 to 730 s each on 16 vCPUs (AMD EPYC)."]}